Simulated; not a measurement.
{"formula": "CsMgH3", "space_group": "R-3m", "property": "Seebeck coefficient against doping and temperature", "of": {"carriers": "holes"}, "method": {"name": "Boltzmann equation at a constant relaxation time, on HSE06's bands with spin–orbit coupling, as our own script fitted them to its levels and r²SCAN's", "program": "The DFT code and BoltzTraP2 26.3.1", "known_error": "In our only tests with gaps over 1 eV in r²SCAN, on three oxides and TiCoSb, whose gaps reach 2.2 eV, it fell short of all 14 measured coefficients, typically by a third."}, "notes": ["BoltzTraP2 interpolated the bands from 127 k-points that symmetry leaves distinct, and misses further points near the edges by about 1 meV.", "Each mass is that of one parabolic band with as many holes and the same conductivity or Seebeck coefficient.", "The values without an axis are for grains of all orientations side by side.", "While one sign of carrier conducts, the coefficient depends on how the relaxation time changes with energy, and not on its length. The second set of values has scattering in proportion to the density of states, which in doped crystals missed measurements by more, nearly always falling short, and sometimes had the wrong sign.", "The highest power factor is sought among the dopings of 10¹⁷ to 10²¹ per cm³ that give the coefficient the carriers' own sign, and leave the Fermi level within 0.5 eV of the gap.", "Doping only moves the Fermi level in the static crystal's bands, which is crude at 10²¹ per cm³. Phonon drag and polarons are left out, and whether the crystal can be so doped or so heated isn't calculated.", "The remaining notes are on the crystal's structure and ground state.", "The measured crystal that matches it was made under high pressure, and may be only metastable at normal pressure.", "The gap in r²SCAN is typically 20 to 30% too narrow, by our tests."], "structure": {"cell": {"a": 6.232, "c": 22.249}, "sites": [["Cs", "3a", 0, 0, 0], ["Cs", "6c", 0, 0, 0.2132], ["Mg", "3b", 0, 0, 0.5], ["Mg", "6c", 0, 0, 0.3791], ["H", "9e", 0.5, 0, 0], ["H", "18h", 0.1362, 0.8638, 0.5591]], "relaxed_in": "r²SCAN", "starting_structure": "a measured one, of the deuterated compound, from the Crystallography Open Database"}, "values": {"net_doping_per_cm3": [1e+18, 1e+19, 1e+20, 1e+21], "seebeck_coefficient_microvolt_per_K": {"300 K": [638, 440, 247, 88], "600 K": [723, 525, 328, 142], "900 K": [763, 564, 366, 172]}, "seebeck_coefficient_with_scattering_by_density_of_states_microvolt_per_K": {"300 K": [581, 383, 193, 54], "600 K": [677, 479, 284, 116], "900 K": [730, 532, 335, 151]}, "seebeck_coefficient_by_axis_microvolt_per_K": {"a": {"300 K": [634, 437, 243, 81], "600 K": [715, 516, 319, 132], "900 K": [752, 554, 356, 161]}, "c": {"300 K": [642, 444, 252, 94], "600 K": [731, 533, 336, 150], "900 K": [771, 573, 375, 180]}}, "conductivity_over_relaxation_time_1e18_per_ohm_m_s": {"300 K": [0.024, 0.24, 2.4, 20], "600 K": [0.02, 0.2, 2.0, 18], "900 K": [0.018, 0.18, 1.7, 16]}, "conductivity_over_relaxation_time_by_axis_1e18_per_ohm_m_s": {"a": {"300 K": [0.018, 0.18, 1.8, 14], "600 K": [0.014, 0.14, 1.4, 12], "900 K": [0.012, 0.12, 1.2, 10]}, "c": {"300 K": [0.036, 0.36, 3.6, 32], "600 K": [0.032, 0.32, 3.2, 29], "900 K": [0.029, 0.29, 2.9, 27]}}, "fermi_level_below_the_valence_band_top_eV": {"300 K": [-0.13, -0.07, 0.0, 0.1], "600 K": [-0.32, -0.2, -0.07, 0.08], "900 K": [-0.52, -0.34, -0.16, 0.04]}, "conductivity_mass_in_electron_masses": {"300 K": [1.2, 1.2, 1.2, 1.4], "600 K": [1.4, 1.4, 1.4, 1.6], "900 K": [1.6, 1.6, 1.6, 1.8]}, "seebeck_mass_in_electron_masses": {"300 K": [3.1, 3.1, 3.1, 3.1], "600 K": [3.0, 3.0, 3.0, 2.8], "900 K": [2.7, 2.7, 2.7, 2.5]}, "highest_power_factor_over_relaxation_time_1e10_W_per_m_K2_s": {"300 K": 18, "600 K": 37, "900 K": 47}, "doping_at_that_power_factor_per_cm3": {"300 K": 4e+20, "600 K": 7e+20, "900 K": 9e+20}, "seebeck_coefficient_at_that_power_factor_microvolt_per_K": {"300 K": 146, "600 K": 168, "900 K": 181}, "gap_of_these_bands_eV": 3.68}, "ground_state": {"method": "r²SCAN", "program": "dft", "energy_above_hull_meV_per_atom": 0, "magnetic_order": "none"}, "notes_on_the_results": {"notes": ["The bands are r²SCAN's, corrected by a fit to HSE06's own levels at 48 k-points. Near the edges the fit misses a point that is left out of it by about 1 meV, on average.", "The bands have a gap of 3.68 eV, against a gap of 3.28 eV in r²SCAN with spin–orbit coupling.", "Within 0.3 eV of their top, the valence bands have maxima at the zone-boundary point k = (0.5, 0, 0.5) (3 valleys) and at Γ (one valley, 0.14 eV lower). Here k is in the reciprocal axes of the conventional cell. Valleys with a barrier of under 15 meV between them count as one."]}, "run_times": {"this_property": ["r²SCAN+SOC single point with band energies, 6 runs (15 atoms, 49 k-points): from 6 s (bands at 16 k-points) to 23 s (bands at 114 k-points) on 16 vCPUs (AMD EPYC), summing to 57 s.", "Gaussian-process model of a hybrid's correction to the bands, 3 runs: 1 s each on 4 vCPUs, summing to 3 s.", "HSE06+SOC single point with band energies, 2 runs (15 atoms, 25 k-points, light settings): 90 s (bands at 19 k-points) and 2.8 min (bands at 24 k-points) on 16 vCPUs (AMD EPYC).", "BoltzTraP2, band interpolation and Boltzmann transport (15 atoms, 5 bands, 127 irreducible k-points): 3 s on 4 vCPUs (Intel Xeon).", "BoltzTraP2, band interpolation and search for valleys (15 atoms, 5 bands, 127 irreducible k-points): 2 s on 4 vCPUs (Intel Xeon).", "Together these used 85 vCPU-minutes."]}}